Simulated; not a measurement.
{"material": "amorphous SiO₂/largely crystalline HfO₂ with an oxide layer of 50% In and 50% Sc", "family": "dipole layers between amorphous silica and largely crystalline hafnia", "design": {"dopant": "In", "codopant": "Sc", "share": 50}, "added_cations_1e14_per_cm2": {"In": 3.63, "Sc": 3.63}, "method": "Learned potentials made this structure. NEP89 quenched the two films, and PET-MAD relaxed them, and then, with every mass set to 25 u, melted the middle of the stack at 5000 K, held it at 3200 K for 4.5 ps, cooled it to 1400 K in 9 ps and then to 100 K, and relaxed it. r²SCAN at 500 eV (PAW, Γ point, dipole correction) then relaxed it for up to 12 steps, towards 0.12 eV/Å. Atoms tagged 0 stayed where the potentials put them, and those tagged 2 moved as one body. The undoped stacks' and crystalline oxides' values were calculated beforehand in the DFT code, with the same PAW files. A threshold shift is the vacuum step of a blank, which is the same stack with a layer of HfO₂, less this stack's.", "check_against_measurements": "This method missed its check: for six elements, differences between mean shifts were 0.32 V off, where 0.25 was allowed and predicting no change gives 0.44. That supports a large change's direction, and not its size. The other quantities are unchecked. No measured shift was compared for In. Measured with Sc alone, in other stacks: −0.05 V for a whole film of its oxide, with fixed charge taken out (Adachi et al., ECS Transactions 11(4), 157, 2007).", "limits": "There is no silicon channel, gate metal or fixed charge, and the layer was put at the interface by hand. The potentials have no explicit long-range electrostatics. PET-MAD's energies favour large dipoles more than r²SCAN's do, so it probably exaggerates differences between layers. The slab's free faces can set its gap. The melt's height is fixed by an assumed volume for each oxide, which the added thickness mostly repeats.", "note": "This is one small glass. Its step scatters from glass to glass by 0.6 to 1.2 V, depending on the layer, so only the mean of many is a prediction. A state's shares are as the DFT code divides it among the atoms, and another division would give other shares.", "zero_of_the_shifts": "The blank only adds HfO₂ to HfO₂, which should shift nothing, yet its vacuum step lies 0.26 ± 0.05 V from that of the stack with no layer, for an unknown cause. So the zero of these shifts is unsure by about that much, and those from the blank were mostly more negative than the measured ones. This layer's mean shift is negative from the blank and positive from the stack with no layer, so the calculation doesn't show which way it moves a threshold.", "threshold_shift_of_all_cells_V": {"mean": -0.08, "standard_error": 0.066, "cells": 127, "mean_from_the_stack_with_no_layer": 0.192}, "r2SCAN": {"vacuum_step_hafnia_less_silica_eV": -1.935, "slab_gap_eV": 3.668, "highest_filled_state_shares": {"O": 0.95, "Si": 0.03, "Hf": 0.0, "In": 0.0, "Sc": 0.02}, "lowest_empty_state_shares": {"O": 0.55, "Si": 0.02, "Hf": 0.13, "In": 0.23, "Sc": 0.07}, "threshold_shift_V": 1.201, "largest_force_left_eV_per_angstrom": 0.099, "dopants": {"In": {"effective_coordination_number": 5.69, "oxygen_bond_angstrom": 2.198, "share_of_its_oxygens_on_Si": 0.29, "share_of_its_oxygens_on_Hf": 0.67}, "Sc": {"effective_coordination_number": 4.72, "oxygen_bond_angstrom": 2.08, "share_of_its_oxygens_on_Si": 0.47, "share_of_its_oxygens_on_Hf": 0.53}}, "Si_O_Si_bridges": 42, "oxygens_on_one_Si": 12, "O_O_bonds": 0}, "structure_from_the_learned_potentials": {"cell_angstrom": [10.5, 10.5, 29.0], "elements": "O O Si O O O O O O O Si O O O Si Si O O Si Si O O Si Si O O Si O Si Si O Si Si Si Si Si O Si Si O Si O Si O O O O O Si O O O O O O Si O O O O O O O Si O O Si O O O O O O Hf Hf Hf O O O Hf O O O O O Hf O O O Hf Hf Hf O O O Hf O O O O O Hf O O O O O O O Hf O O O O Hf O Hf O O Hf Hf O O O Hf O O O O O Hf O Hf Hf Hf Hf O Hf O O O Hf O Hf O In Sc O O O O O Sc In O Sc O Sc O O O In In O", "tags": "10100010110100101111011010000011100011111111101011110000100000100001011122112221211122111112122221211212212122121111121221112222222111121112222111111111111111111111", "positions_angstrom": [[8.755, 6.295, 10.335], [10.096, 2.97, 6.163], [0.883, 9.624, 11.347], [10.276, 7.886, 8.286], [8.275, 9.634, 7.643], [0.673, 5.413, 7.405], [10.402, 3.167, 11.111], [6.567, 9.819, 5.498], [1.223, 6.262, 9.797], [0.103, 0.423, 11.987], [7.968, 6.648, 6.512], [7.821, 4.055, 10.497], [10.433, 0.871, 7.708], [6.603, 4.826, 8.504], [5.252, 7.503, 13.562], [10.237, 1.318, 6.153], [7.485, 2.593, 15.131], [1.84, 0.613, 16.069], [9.749, 1.771, 11.752], [2.263, 5.529, 10.813], [8.426, 7.992, 5.656], [3.244, 1.942, 11.32], [8.984, 2.871, 14.588], [3.906, 7.888, 8.062], [3.637, 6.385, 10.931], [9.047, 0.356, 5.529], [1.273, 0.52, 8.539], [5.052, 3.951, 6.683], [8.095, 9.594, 6.03], [8.754, 8.41, 8.595], [10.168, 1.957, 15.293], [4.892, 7.331, 10.708], [3.1, 2.623, 9.834], [2.573, 0.771, 5.999], [4.541, 2.48, 7.133], [5.128, 10.182, 6.163], [2.155, 9.213, 12.228], [1.298, 1.997, 15.37], [8.958, 7.657, 11.242], [5.328, 8.124, 12.066], [7.355, 5.478, 9.849], [3.963, 3.734, 13.068], [3.356, 2.24, 12.927], [2.74, 4.162, 10.079], [1.629, 5.607, 12.27], [2.347, 10.496, 7.434], [8.994, 2.274, 13.081], [4.578, 6.407, 7.913], [9.125, 3.208, 10.043], [2.18, 8.652, 14.88], [6.19, 6.404, 10.452], [8.748, 1.637, 10.431], [7.896, 7.128, 8.081], [5.435, 1.147, 6.845], [3.135, 2.264, 6.337], [9.962, 4.317, 7.125], [8.46, 8.786, 10.136], [4.354, 2.448, 8.74], [2.32, 7.533, 7.823], [6.473, 6.124, 6.155], [8.878, 5.3, 6.402], [1.109, 0.936, 5.318], [4.415, 8.368, 9.542], [0.96, 6.769, 8.299], [9.624, 3.639, 8.572], [4.681, 8.892, 7.048], [5.628, 5.337, 7.306], [1.826, 1.898, 9.152], [3.78, 10.468, 5.239], [0.0, 8.21, 11.556], [4.763, 0.295, 16.196], [1.077, 9.956, 9.752], [5.762, 5.604, 21.75], [7.016, 2.102, 23.332], [8.446, 3.896, 18.614], [8.518, 0.317, 18.338], [8.485, 5.606, 21.937], [5.762, 2.102, 21.749], [5.724, 0.353, 23.706], [3.219, 4.084, 17.456], [5.723, 7.359, 23.706], [2.819, 5.298, 15.654], [7.076, 3.786, 20.064], [7.036, 0.541, 19.668], [0.47, 3.854, 23.698], [9.601, 7.354, 22.224], [2.161, 8.965, 17.876], [9.844, 7.341, 19.836], [5.411, 8.734, 14.614], [5.966, 1.982, 16.217], [8.877, 7.283, 17.87], [7.019, 9.101, 23.332], [4.867, 8.879, 17.941], [3.237, 2.105, 21.946], [5.765, 9.099, 21.748], [9.599, 3.854, 22.224], [0.47, 0.354, 23.699], [0.119, 7.308, 16.842], [8.486, 9.103, 21.938], [1.798, 3.635, 19.196], [0.056, 6.804, 14.331], [4.349, 7.357, 22.236], [9.838, 0.258, 20.13], [8.166, 7.352, 23.754], [2.911, 3.854, 23.758], [4.951, 7.354, 20.095], [5.723, 3.856, 23.707], [7.472, 5.801, 18.502], [8.164, 3.854, 23.75], [1.762, 9.103, 23.331], [9.848, 3.912, 20.135], [0.469, 7.354, 23.699], [1.876, 7.373, 19.932], [4.255, 2.224, 18.038], [5.819, 5.45, 19.653], [3.755, 6.851, 13.682], [0.6, 2.102, 19.646], [0.513, 5.598, 21.742], [4.558, 3.873, 20.13], [1.763, 5.602, 23.33], [7.018, 5.604, 23.331], [9.968, 9.428, 17.923], [4.564, 0.328, 20.023], [9.561, 2.109, 18.259], [9.6, 0.355, 22.226], [3.234, 9.107, 21.946], [2.91, 0.355, 23.761], [3.235, 5.606, 21.944], [0.509, 2.102, 21.744], [8.166, 0.353, 23.753], [4.351, 0.355, 22.237], [7.381, 0.246, 16.663], [4.353, 5.006, 14.456], [0.759, 9.114, 19.573], [5.884, 9.261, 19.672], [4.351, 3.857, 22.234], [9.32, 4.468, 14.875], [5.675, 2.195, 19.614], [1.768, 0.514, 19.308], [0.511, 9.099, 21.744], [8.483, 2.103, 21.937], [1.764, 2.104, 23.33], [2.909, 7.354, 23.759], [0.762, 5.588, 19.52], [1.617, 3.24, 16.378], [0.681, 5.444, 15.91], [6.359, 9.057, 16.428], [2.016, 5.742, 17.935], [1.956, 2.163, 13.858], [9.878, 5.234, 17.93], [4.597, 5.561, 18.044], [4.355, 1.163, 13.593], [1.673, 7.379, 13.191], [3.349, 0.284, 17.851], [4.799, 3.635, 15.927], [8.54, 6.52, 14.348], [7.892, 7.582, 16.059], [0.911, 9.04, 16.29], [8.264, 7.479, 12.672], [6.886, 2.616, 17.899], [7.487, 8.755, 18.523], [3.4, 7.312, 18.424], [3.61, 10.025, 14.469], [6.114, 6.183, 14.069]]}, "structure_after_r2SCAN": {"cell_angstrom": [10.5, 10.5, 29.0], "elements": "O O Si O O O O O O O Si O O O Si Si O O Si Si O O Si Si O O Si O Si Si O Si Si Si Si Si O Si Si O Si O Si O O O O O Si O O O O O O Si O O O O O O O Si O O Si O O O O O O Hf Hf Hf O O O Hf O O O O O Hf O O O Hf Hf Hf O O O Hf O O O O O Hf O O O O O O O Hf O O O O Hf O Hf O O Hf Hf O O O Hf O O O O O Hf O Hf Hf Hf Hf O Hf O O O Hf O Hf O In Sc O O O O O Sc In O Sc O Sc O O O In In O", "tags": "10100010110100101111011010000011100011111111101011110000100000100001011122112221211122111112122221211212212122121111121221112222222111121112222111111111111111111111", "positions_angstrom": [[8.737, 6.283, 10.337], [10.096, 2.97, 6.163], [0.843, 9.63, 11.363], [10.276, 7.886, 8.286], [8.275, 9.634, 7.643], [0.673, 5.413, 7.405], [10.32, 3.095, 11.125], [6.567, 9.819, 5.498], [1.2, 6.244, 9.793], [-0.036, 0.363, 11.985], [7.968, 6.648, 6.512], [7.799, 4.038, 10.495], [10.433, 0.871, 7.708], [6.603, 4.826, 8.504], [5.099, 7.417, 13.487], [10.237, 1.318, 6.153], [7.265, 2.516, 14.998], [1.566, 0.422, 15.804], [9.61, 1.697, 11.679], [2.23, 5.478, 10.79], [8.426, 7.992, 5.656], [3.204, 1.829, 11.26], [8.752, 2.784, 14.427], [3.906, 7.888, 8.062], [3.593, 6.348, 10.887], [9.047, 0.356, 5.529], [1.273, 0.52, 8.539], [5.052, 3.951, 6.683], [8.095, 9.594, 6.03], [8.754, 8.41, 8.595], [9.958, 1.871, 15.082], [4.85, 7.292, 10.671], [3.09, 2.585, 9.81], [2.573, 0.771, 5.999], [4.541, 2.48, 7.133], [5.128, 10.182, 6.163], [2.098, 9.265, 12.309], [1.081, 1.859, 15.184], [8.937, 7.651, 11.225], [5.226, 8.092, 12.029], [7.337, 5.462, 9.853], [3.86, 3.655, 12.956], [3.252, 2.162, 12.859], [2.721, 4.115, 10.082], [1.573, 5.518, 12.24], [2.347, 10.496, 7.434], [8.714, 2.173, 12.927], [4.578, 6.407, 7.913], [9.087, 3.181, 10.009], [2.015, 8.444, 14.841], [6.166, 6.382, 10.454], [8.7, 1.593, 10.299], [7.896, 7.128, 8.081], [5.435, 1.147, 6.845], [3.135, 2.264, 6.337], [9.962, 4.317, 7.125], [8.472, 8.794, 10.133], [4.354, 2.448, 8.74], [2.32, 7.533, 7.823], [6.473, 6.124, 6.155], [8.878, 5.3, 6.402], [1.109, 0.936, 5.318], [4.396, 8.366, 9.538], [0.96, 6.769, 8.299], [9.624, 3.639, 8.572], [4.681, 8.892, 7.048], [5.628, 5.337, 7.306], [1.802, 1.917, 9.11], [3.78, 10.468, 5.239], [-0.002, 8.181, 11.558], [4.478, 0.157, 16.075], [1.09, 9.971, 9.78], [5.44, 5.48, 21.542], [6.695, 1.978, 23.123], [8.111, 3.765, 18.411], [8.211, 0.208, 18.149], [8.163, 5.482, 21.728], [5.441, 1.979, 21.541], [5.403, 0.23, 23.498], [2.962, 3.93, 17.291], [5.401, 7.235, 23.497], [2.54, 5.118, 15.456], [6.747, 3.663, 19.858], [6.704, 0.422, 19.46], [0.148, 3.731, 23.489], [9.279, 7.231, 22.016], [1.845, 8.856, 17.713], [9.504, 7.235, 19.669], [5.185, 8.653, 14.524], [5.692, 1.83, 15.979], [8.57, 7.158, 17.72], [6.697, 8.977, 23.123], [4.568, 8.729, 17.765], [2.915, 1.981, 21.737], [5.443, 8.976, 21.539], [9.278, 3.731, 22.015], [0.149, 0.23, 23.49], [-0.145, 7.17, 16.785], [8.165, 8.98, 21.729], [1.479, 3.528, 19.066], [-0.142, 6.763, 14.248], [4.027, 7.233, 22.027], [9.507, 0.136, 19.928], [7.844, 7.229, 23.546], [2.59, 3.731, 23.549], [4.611, 7.228, 19.906], [5.402, 3.733, 23.498], [7.17, 5.692, 18.337], [7.842, 3.731, 23.541], [1.44, 8.98, 23.123], [9.508, 3.789, 19.934], [0.148, 7.23, 23.49], [1.541, 7.232, 19.716], [3.929, 2.091, 17.863], [5.497, 5.339, 19.447], [3.609, 6.77, 13.598], [0.279, 1.992, 19.439], [0.191, 5.475, 21.533], [4.23, 3.767, 19.907], [1.441, 5.478, 23.122], [6.696, 5.481, 23.122], [9.66, 9.328, 17.712], [4.237, 0.199, 19.826], [9.245, 1.995, 18.055], [9.278, 0.232, 22.017], [2.913, 8.983, 21.737], [2.589, 0.231, 23.552], [2.913, 5.482, 21.736], [0.188, 1.979, 21.535], [7.844, 0.229, 23.544], [4.029, 0.232, 22.028], [7.101, 0.141, 16.46], [4.16, 4.918, 14.356], [0.432, 8.986, 19.364], [5.56, 9.145, 19.48], [4.029, 3.733, 22.026], [9.107, 4.379, 14.699], [5.358, 2.071, 19.401], [1.435, 0.407, 19.102], [0.19, 8.976, 21.535], [8.161, 1.98, 21.729], [1.442, 1.98, 23.121], [2.587, 7.231, 23.55], [0.448, 5.45, 19.321], [1.415, 3.015, 16.277], [0.428, 5.344, 15.788], [6.094, 8.941, 16.306], [1.726, 5.575, 17.745], [1.806, 2.094, 13.713], [9.56, 5.088, 17.731], [4.318, 5.469, 17.817], [4.222, 1.113, 13.615], [1.5, 7.285, 13.149], [3.023, 0.161, 17.648], [4.578, 3.535, 15.802], [8.324, 6.444, 14.226], [7.656, 7.481, 15.905], [0.608, 8.862, 16.092], [8.17, 7.528, 12.616], [6.558, 2.481, 17.698], [7.185, 8.652, 18.342], [3.077, 7.189, 18.199], [3.348, 9.894, 14.286], [5.973, 6.103, 13.969]]}, "run_times": ["melt and quench of 2 cells with the learned potential PET-MAD, 64 runs (164 atoms): 2,557 to 7,213 s each on 4 vCPUs (AMD EPYC, Intel Xeon).", "r²SCAN relaxation, 128 runs (164 atoms): 101 to 719 s each on 16 vCPUs (AMD EPYC, Intel Xeon).", "HSE06 single point, 4 runs (164 atoms): 594 to 761 s each on 16 vCPUs (AMD EPYC, Intel Xeon)."]}